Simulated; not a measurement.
{"formula": "Mn2AsTe2", "space_group": "R-3m", "property": "magnetic ground state among collinear orders", "method": {"name": "r²SCAN+rVV10", "program": "dft", "known_error": "On metals of V to Ni other than oxides and halides in our tests, it told rightly whether a magnet has a net moment or is an antiferromagnet in 82 of 96, made strong magnets' net moments 14% too large on average, and gave moments to 13 of 22 that have no magnetic order. Its competing phases and elements may have used any of our builds. Put on one zero, their energies agreed within 0.13 meV per atom in nine of ten, but about one magnetic run in fifty ended in another state."}, "notes": ["The moments are spins alone, and a site's is that within a sphere whose radius is about 0.4 of its atom's shortest bond.", "The values with spin–orbit coupling rest on a further run, with no atom moved and the spins started along c. All the others leave it out.", "The polarisation is averaged over about 0.1 eV.", "Moments that are too large can reverse the polarisation's sign, as they do in iron.", "In our tests, without rVV10, r²SCAN made most magnetic metals' net moments too large, a few by over half. A weak moment can be several times too large, and even a large one may not be real.", "r²SCAN's large moments on Mn made several metals' volumes over 5% too large in our tests."], "caution": "Some of these results are doubtful; see the notes after them.", "values": {"magnetic_order": "ferromagnetic", "kind_of_order_is_decided_in_this_method": true, "net_moment_μB_per_formula_unit": 7.2, "magnetisation_T": 0.73, "site_moments_μB": {"Mn": 3.84, "As": -0.19, "Te": -0.19}, "spin_polarisation_at_fermi_level_percent": 74, "with_spin_orbit": {"sizes_of_spin_moments_μB": {"Mn": 3.84, "As": 0.19, "Te": 0.17}, "net_spin_moment_μB_per_formula_unit": 7.26}, "without_it_on_the_same_k_points": {"sizes_of_spin_moments_μB": {"Mn": 3.84, "As": 0.19, "Te": 0.18}, "net_spin_moment_μB_per_formula_unit": 7.23}, "list_of_orders": [{"order": "parallel spins", "energy_meV_per_magnetic_atom": 0}, {"order": "spins opposed in none of the Mn–Mn pairs at 3.66 Å and all at 6.34 Å", "energy_meV_per_magnetic_atom": 27}, {"order": "spins opposed in 2/3 of the Mn–Mn pairs at 3.66 Å and all at 6.34 Å", "energy_meV_per_magnetic_atom": 57}, {"order": "spins opposed in 2/3 of the Mn–Mn pairs at 3.66 Å and none at 6.34 Å", "energy_meV_per_magnetic_atom": 67}, {"order": "spins opposed in all of the Mn–Mn pairs at 3.66 Å and none at 6.34 Å", "energy_meV_per_magnetic_atom": 202}]}, "structure": {"cell": {"a": 3.801, "c": 27.44}, "sites": [["Mn", "6c", 0, 0, 0.3863], ["As", "3a", 0, 0, 0], ["Te", "6c", 0, 0, 0.2228]], "relaxed_in": "r²SCAN+rVV10", "starting_structure": "a calculated one from the Alexandria database"}, "ground_state": {"method": "r²SCAN+rVV10", "program": "dft", "energy_above_hull_meV_per_atom": 68}, "notes_on_the_results": {"notes": ["By their coarse meshes of k-points, the list's energies can be several meV off.", "This is the lowest state found from ten collinear starts. The list's distances and energies, per Mn, are from rougher runs with fewer k-points, on the structure relaxed from parallel spins. With the two compared states relaxed and with the full k-points, the best other state lies 21 meV per Mn higher. The list leaves out further states, from +105 up."]}}